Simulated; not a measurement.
{"formula": "Ni4Ir3", "space_group": "I4/mmm", "property": "plasma frequency and Fermi velocity", "method": {"name": "r²SCAN", "program": "The DFT code and BoltzTraP2 26.3.1", "known_error": "In our tests on 28 metals, its plasma frequencies missed the measured ones by 13% in the median and were mostly too high, most of all in the magnets Fe and FeSn, at 1.7 and 2.6 times the measured."}, "notes": ["BoltzTraP2 interpolated the bands from 2028 irreducible k-points. The sums over the Fermi surface are at 300 K, without spin–orbit coupling. The plasma frequency is Drude's, unscreened. All electrons are taken to have one mean free path λ, which isn't calculated. Correlations that make electrons heavier are left out.", "These are the figures of the magnetic order that is given, and can change much with that order.", "The remaining notes are on the crystal's structure and ground state.", "The magnetic orders were compared without spin–orbit coupling, which is strong on Ir, and can change which is lowest.", "r²SCAN can give a metal moments that are too large, or that the real one lacks, and can choose the wrong order."], "caution": "The crystal's structure or ground state is in some doubt; see the notes after the results.", "structure": {"cell": {"a": 2.654, "c": 24.546}, "sites": [["Ni", "4e", 0, 0, 0.1386], ["Ni", "4e", 0, 0, 0.4281], ["Ir", "2a", 0, 0, 0], ["Ir", "4e", 0, 0, 0.2887]], "relaxed_in": "r²SCAN", "starting_structure": "a calculated one from the Alexandria database"}, "values": {"plasma_frequency_eV": 5.24, "rms_fermi_velocity_1e5_m_per_s": 3.46, "resistivity_times_mean_free_path_1e-16_ohm_m2": 6.87, "lowest_plasma_frequency_eV": 3.25, "highest_plasma_frequency_eV": 5.99, "resistivity_times_mean_free_path_along_best_axis_1e-16_ohm_m2": 5.11, "resistivity_times_mean_free_path_along_worst_axis_1e-16_ohm_m2": 22.2}, "ground_state": {"method": "r²SCAN", "program": "dft", "energy_above_hull_meV_per_atom": 76, "magnetic_order": "antiferromagnetic", "kind_of_order_is_decided_in_this_method": false}, "notes_on_the_results": {"notes": ["The plasma frequency is 5.99 eV in the ab plane and 3.25 along c, with a root mean square of 5.24. On their own k-mesh, these sums have 1.08 states per eV and atom at the Fermi level.", "The resistivity times λ is 5.11 × 10⁻¹⁶ Ω m² in the ab plane and 22.2 along c, with a harmonic mean of 6.87.", "The remaining notes are on the crystal's structure and ground state.", "The magnetic order is undecided, since the lowest states are too close to rank with confidence."]}, "run_times": {"this_property": ["r²SCAN single point with band energies, 18 runs (14 atoms, 484 k-points, spin-polarised): from 26 s (bands at 155 k-points) to 56 s (bands at 290 k-points) on 16 vCPUs (AMD EPYC), summing to 14 min.", "BoltzTraP2, band interpolation and Boltzmann transport, 5 runs (14 atoms, 52 bands): from 13 s (72 irreducible k-points) to 61 s (2,028 irreducible k-points) on 4 vCPUs (AMD EPYC), summing to 2.2 min.", "Together these used 3.8 vCPU-hours."]}}